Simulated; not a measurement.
{"formula": "YPt2CuGa", "space_group": "I-4m2", "property": "optical response and colour of a metal", "method": {"name": "r²SCAN", "program": "dft", "known_error": "In our tests on 21 metals, its reflectance near 633 nm missed the measured one by 4 percentage points in the median, but by 19 to 28 in copper, TiN and AuAl₂, and in an earlier test by 38 in VN."}, "notes": ["The spectrum is that of independent particles, without local fields or spin–orbit coupling. The free electrons' damping isn't calculated, but taken as 0.1 eV. The transitions between bands are smeared by 0.1 eV, and their lifetimes, which would smooth peaks and dips, are left out.", "A reflectance is a flat surface's at normal incidence, and the colour is that of its mirror reflection in daylight. They and ε are means over polarisations. The film is free-standing and has that mean ε, and the sunlight is AM1.5G. The sphere is far smaller than the wavelength, and a value for a range is a mean over photon energy.", "r²SCAN puts the filled d bands of Cu too high, so any transitions from them begin too low, in a true metal by some tenths of an eV.", "The lowest plasmon is taken as the first energy at which ε₁ rises through zero with an ε₂ under 2, or under 5 if that zero is sharp. The strongest peak of energy loss can lie far higher. Over 8 eV ε₁ often grazes zero, so the plasmon can be many eV wide, and another zero could have counted. Its energy hasn't been tested against measurement."], "structure": {"cell": {"a": 3.787, "c": 12.384}, "sites": [["Y", "2a", 0, 0, 0], ["Pt", "4e", 0, 0, 0.3907], ["Cu", "2c", 0, 0.5, 0.25], ["Ga", "2d", 0, 0.5, 0.75]], "relaxed_in": "r²SCAN", "starting_structure": "a calculated one from the Alexandria database"}, "values": {"unscreened_plasma_energy_of_free_electrons_eV": 5.06, "least_unscreened_plasma_energy_over_polarisations_eV": 4.86, "polarisation_of_plasmon_and_onset": "none, as they are those of the mean ε", "lowest_plasmon_eV": 12.74, "interband_onset_eV": null, "reflectance_percent": {"450 nm": 49, "550 nm": 49, "633 nm": 59, "650 nm": 61}, "permittivity_at_633_nm": {"ε1": -6.6, "ε2": 13}, "interband_ε2": {"0.5 eV": 70, "0.75 eV": 65, "1 eV": 53, "1.25 eV": 22, "1.5 eV": 15, "2 eV": 12, "3 eV": 11, "5 eV": 6.3}, "plasmonic_quality_−ε1/ε2_at_633_nm": 0.53, "colour_CIELAB": {"L*": 76, "a*": 5, "b*": 2, "C*": 5}, "sunlight_absorbed_by_an_opaque_piece_percent": 36, "daylight_through_a_10_nm_film_percent": 34, "width_of_hyperbolic_range_eV": 0.0, "absorption_of_a_small_sphere_in_water_um2_per_um3": {"400 to 700 nm": 21, "700 to 1350 nm": 5.0}, "mean_interband_ε2_from_800_to_2500_nm": 44}, "ground_state": {"method": "r²SCAN", "program": "dft", "energy_above_hull_meV_per_atom": 78, "magnetic_order": "none"}, "notes_on_the_results": {"notes": ["The free electrons' plasma energy is 5.06 eV (5.2 across c and 4.9 along c). With the transitions between bands, the lowest plasmon lies at 12.74 eV, where the mean ε₁ rises through zero and ε₂, with the free electrons' part, is 1.7.", "The mean ε₂ of the transitions between bands is already over 1 at 0.3 eV, the lowest energy that is looked at, so no onset is given. A clear window, in which it stays under 1 just above the plasmon, is looked for only where the plasmon lies under 5 eV.", "At 633 nm, depending on the polarisation, it reflects 61% across c and 56% along c, a contrast of 4 points by the unrounded values.", "The absorption of a small sphere of it in water has no strong, clear peak between 0.5 and 5 eV, but rises to 71 μm² per μm³ by 5 eV. The sphere's plasmon needs ε₁ near −3.5 and a small ε₂.", "From 2.82 eV to 3.24 eV, ε₁ is negative for one polarisation and positive for another, and that is the widest of several such stretches. But to count as hyperbolic it has to be larger in size than ε₂ in both, and no such range is 0.05 eV wide. Within that stretch it comes nearest at 3.12 eV, where ε is −1.7 + 9.9i across c and 1.4 + 12i along c."]}, "run_times": {"this_property": ["r²SCAN single point with independent-particle optics (5 atoms, 800 k-points, 400-point k-mesh for the optics, 85 bands, k·p interpolation between the k-points): 50 s on 4 vCPUs (Intel Xeon)."]}}